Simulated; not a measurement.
{"film": "amorphous In–Ga–Zn oxide (In:Ga:Zn = 3:2:1)", "defect": "an oxygen vacancy", "method": "Plane-wave PAW DFT in VASP 6.6.1, with the potentials In_d, Ga_d_GW, Zn, O and H, at 450 eV, in a periodic amorphous cell of about 72 metal atoms, made self-consistent at the one k-point (¼, ¼, ¼). Each run begins with a rough one in PBEsol, which in a charged cell gives a BRMIX warning, as it starts from neutral atoms. Every run is a single point at a structure that r²SCAN relaxed in our DFT code, in a cell that a learned potential had quenched. A defect's structure is a minimum from a search about one site. It needn't be the lowest there, nor its charge the stable one. The cell has one defect for about 100 O, and a uniform background cancels any charge. Its O are matched to the perfect film's by the least movement, which also names any vacant site, and a distance from the defect is from the nearest of that site and its H. r²SCAN and LAK are meta-GGAs, and HSE06 is a screened hybrid. A quadrupole coupling, as NMR sees it, is C_Q = eQV_zz/h, where V_zz is the largest principal value in size of the electric field gradient at the nucleus, with the atoms at rest and no spin. η is that tensor's asymmetry, from 0 to 1, and near 1 the sign of C_Q means little. Q is 2.85783 for ²H, −25.58 for ¹⁷O, 772 for ¹¹⁵In, 107 for ⁷¹Ga and 122 for ⁶⁷Zn, in mb (Pyykkö, Mol. Phys. 116, 1328, 2018), the last good to 8%. The cores are frozen, so their polarisation is left out. The atoms described are any H, any hydroxyl's O, the nearest metal to any H on metal and, where electrons are trapped, the nearby metal or pair of metals whose spheres gain most s electrons in r²SCAN. Beside an H, those must also match the metals that hold the electrons in our DFT code. If that leaves no O or no metal, the most changed one is added, which is that within 4 Å whose 1s level the defect moves most, up or down. In, Ga and Zn count as bonded to O within 2.65, 2.35 and 2.5 Å, and to H within 2.45, 2.2 and 2.25, and H to O within 1.3.", "film's_making": "The film is modelled by 8 cubic, periodic and stoichiometric cells of 174 atoms, with no surface and no hydrogen of their own. A learned potential cooled each from a melt, at 10 K/ps from 1,900 to 700 K, at no pressure. r²SCAN relaxed the cells to zero pressure, though a cube keeps a shear stress of about 1 GPa, and aged them: it put a vacancy (neutral, and +2) or a proton at each O, or a hydride beside each metal atom, relaxed, undid that and relaxed again, and kept any form that was over 0.04 eV lower with no O–O or metal–metal bond. A wider search can still find lower ones. A sputtered or ALD film isn't made so, and its structure may differ.", "known_errors": "Against PySCF's r²SCAN with all electrons in 11 small molecules, the gradients at In, Ga and Zn were on average 10 to 12% too small with the usual potentials, and 2 to 4% with semicore ones, which free the next s and p shells. With either they were about 4% too small at O, and 3% too large at H. In four cells of amorphous InGaZnO₄, semicore potentials raised In's by 10%, Ga's by 9% and Zn's by 4%. No value here is corrected for that. In five defects' cells with the usual potentials, a cutoff of 600 eV or four k-points moved an element's in r²SCAN by under 1% on average. No larger cell was tried, and no second code has repeated a film.", "lab_check": "Against seven measured couplings of Zn, Ga and O in crystalline oxides and hydroxides, r²SCAN's median miss was 20%, which misses our bar of 15%, LAK's 20% and HSE06's 18%. r²SCAN's were 20 to 26% too small at three Ga, 43% at the one Zn, and up to 17% too large at three O. With semicore potentials, which we tried afterwards, its median miss was 18%. We found none at In or H, or in a film.", "series": "Quadrupole couplings: oxygen vacancies in amorphous In–Ga–Zn oxide (In:Ga:Zn = 3:2:1)", "cell": {"name": "cell 6, site 118", "atoms_with_no_defect": "In36 Ga24 Zn12 O102", "side_Å": 13.09, "film's_density_g/cm³": 6.15}, "charge": "+2", "metals_about_the_vacant_site_in_the_perfect_film": "GaZn3", "atoms_within_4_Å_of_the_defect_or_described_below,_by_their_numbers_in_this_cell,_xyz_in_Å": "the vacant site: 0.00 0.00 0.00; Zn 69: -1.71 0.20 -1.60; O 92: 0.60 -2.04 1.09; Zn 60: 0.93 1.53 1.70; O 113: 2.31 0.78 0.62; Zn 62: -0.52 -1.14 2.31; Ga 54: 2.53 -0.20 -0.91; O 79: -0.75 -1.59 -2.06; O 120: -0.43 2.58 0.94; In 32: 0.22 -2.99 -0.70; O 133: 0.57 0.21 3.04; O 99: 2.21 -1.99 -1.15; O 142: -2.67 1.63 -0.65; O 158: 2.00 0.26 -2.62; O 87: -0.80 1.09 -3.06; Ga 40: -2.24 2.42 0.91; O 159: -3.26 -1.01 -1.12; O 156: -2.28 -1.79 2.34; In 13: 0.10 -0.70 -3.82", "nuclei": [{"nucleus": "¹⁷O of atom 79", "is": "the most changed O within 4 Å", "neighbours_(and_how_many_O_each_metal_has)": "Zn at 2.08 Å (4 O), In at 2.15 Å (6 O), In at 2.18 Å (6 O), In at 2.23 Å (6 O)", "from_the_defect_Å": 2.7, "in_the_perfect_film": "In at 2.11 Å (6 O), In at 2.16 Å (6 O), In at 2.21 Å (6 O), Zn at 2.22 Å (5 O)", "moved_from_there_Å": 0.19, "in_the_perfect_film_in_r²SCAN": {"C_Q_MHz": -3.39, "η": 0.9}, "C_Q_MHz": {"r²SCAN": -2.18, "LAK": -2.02, "HSE06": -2.36}, "η": {"r²SCAN": 0.15, "LAK": 0.19, "HSE06": 0.21}}, {"nucleus": "⁶⁷Zn of atom 69", "is": "the most changed metal within 4 Å", "neighbours": "O at 1.94, 1.97, 2.02 and 2.08 Å; nearest metal In at 3.00 Å", "from_the_defect_Å": 2.35, "in_the_perfect_film": "O at 1.98, 2.01, 2.04, 2.12 and 2.22 Å; nearest metal In at 3.06 Å", "moved_from_there_Å": 0.39, "in_the_perfect_film_in_r²SCAN": {"C_Q_MHz": -8.3, "η": 0.34}, "C_Q_MHz": {"r²SCAN": 46.4, "LAK": 47.2, "HSE06": 46.4}, "η": {"r²SCAN": 0.17, "LAK": 0.17, "HSE06": 0.19}}], "other_atoms_within_4_Å": {"columns": "the atom (and its neighbours), its distance from the defect in Å, C_Q in MHz in the perfect film in r²SCAN, the same here in r²SCAN, LAK and HSE06, and η here in r²SCAN", "rows": ["O 92 (In2Zn) 2.38 4.47 5.24 4.87 5.47 0.30", "Zn 60 (4 O, was 5 O) 2.47 22.7 28.2 28.4 28.6 0.53", "O 113 (Ga2Zn) 2.52 4.92 5.27 4.87 5.49 0.52", "Zn 62 (3 O, was 4 O) 2.63 21.9 58.1 59.0 58.5 0.21", "Ga 54 (4 O) 2.69 -13.6 26.7 26.8 27.5 0.84", "O 120 (InGaZn) 2.78 3.20 3.11 2.88 3.32 0.53", "In 32 (6 O) 3.08 226 292 289 307 0.86", "O 133 (GaZn2) 3.10 -4.18 3.99 3.82 4.12 0.40", "O 99 (In2Ga) 3.19 5.50 5.23 4.94 5.46 0.70", "O 142 (InGaZn) 3.20 -3.49 3.94 3.63 4.13 0.80", "O 158 (In3Ga) 3.31 3.00 3.65 3.44 3.84 0.57", "O 87 (In3Zn) 3.35 1.93 2.12 2.04 2.16 0.38", "Ga 40 (4 O) 3.42 20.8 20.7 20.9 21.7 0.31", "O 159 (In3Zn) 3.59 1.95 2.20 1.91 2.46 0.85", "O 156 (InGaZn) 3.72 5.58 4.98 4.54 5.25 0.43", "In 13 (6 O) 3.89 199 216 215 226 0.52"]}, "run_times": ["r²SCAN ground state, with core levels and field gradients, in VASP, 2 runs (173 to 174 atoms): 574 to 1,270 s each on 16 vCPUs (AMD EPYC, Intel Xeon).", "LAK ground state, with core levels and field gradients, in VASP (173 atoms): 752 s on 16 vCPUs (Intel Xeon).", "HSE06 ground state, with core levels and field gradients, in VASP (173 atoms): 4,819 s on 16 vCPUs (Intel Xeon)."]}